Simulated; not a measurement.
{"formula": "LaY3", "space_group": "Cmcm", "property": "electric field gradients and quadrupole couplings", "method": {"name": "r²SCAN", "program": "dft", "known_error": "In our tests on 74 crystals, none a known magnet or with a U, 83 quadrupole couplings lay typically 10% from the measured ones, but small ones can be far off, and in four salts with nearly degenerate d orbitals Fe's Mössbauer splittings were mostly 1.6 to 3 times too large."}, "notes": ["The gradients are for atoms at rest. Vzz is the tensor's principal value of largest size. A coupling is the size of eQVzz/h, for the isotope's tabulated quadrupole moment Q (Stone, IAEA, INDC(NDS)-0833, 2021). A site's number counts its element's sites in the structure's order.", "The gradients are those of the magnetic state, whose order, uneven filling of the orbitals or slight distortion can give a site a gradient or an asymmetry that the structure's symmetry forbids. Where it makes a site's atoms differ, the largest is given. An NQR line leaves out the hyperfine field of that order, which would split it."], "caution": "Some of these results are doubtful; see the notes after them.", "values": {"sites": {"La": {"Vzz_1e21_V_per_m2": 4.43, "asymmetry": 0.63, "Vzz_axis": "along c", "isotope": "139La", "quadrupole_coupling_size_MHz": 22.1, "highest_NQR_line_MHz": 4.53}, "Y1": {"Vzz_1e21_V_per_m2": -2.15, "asymmetry": 0.03}, "Y2": {"Vzz_1e21_V_per_m2": -2.24, "asymmetry": 0.02}}}, "structure": {"cell": {"a": 7.385, "b": 12.817, "c": 5.911}, "sites": [["La", "4c", 0, 0.0836, 0.25], ["Y", "4c", 0, 0.584, 0.25], ["Y", "8g", 0.2513, 0.8314, 0.25]], "relaxed_in": "r²SCAN", "starting_structure": "a calculated one from the Alexandria database"}, "ground_state": {"method": "r²SCAN", "program": "dft", "energy_above_hull_meV_per_atom": 26, "magnetic_order": "ferromagnetic", "kind_of_order_is_decided_in_this_method": false}, "notes_on_the_results": {"notes": ["At Y1 and Y2, a coarser mesh of k-points may change the gradient by up to a quarter, or by 0.04 × 10²¹ V/m² where it is small.", "The remaining notes are on the crystal's structure and ground state.", "The magnetic order is undecided, since the lowest states are too close to rank with confidence. DFT often gives a metal weak moments that the real one lacks, so this one's may not be real."]}, "run_times": {"this_property": ["r²SCAN single point with electric field gradients, 2 runs (8 atoms, spin-polarised): 44 s (720 k-points) and 2.7 min (1,536 k-points) on 16 vCPUs."]}}